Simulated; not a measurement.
{"formula": "Nb5Mo4Ru", "space_group": "P4/mmm", "property": "plasma frequency and Fermi velocity", "method": {"name": "r²SCAN", "program": "The DFT code and BoltzTraP2 26.3.1", "known_error": "In our tests on 28 metals, its plasma frequencies missed the measured ones by 13% in the median and were mostly too high, most of all in the magnets Fe and FeSn, at 1.7 and 2.6 times the measured."}, "notes": ["BoltzTraP2 interpolated the bands from 5580 irreducible k-points. The sums over the Fermi surface are at 300 K, without spin–orbit coupling. The plasma frequency is Drude's, unscreened. All electrons are taken to have one mean free path λ, which isn't calculated. Correlations that make electrons heavier are left out."], "structure": {"cell": {"a": 3.208, "c": 16.068}, "sites": [["Nb", "1a", 0, 0, 0], ["Nb", "2g", 0, 0, 0.2017], ["Nb", "2g", 0, 0, 0.4002], ["Mo", "2h", 0.5, 0.5, 0.1001], ["Mo", "2h", 0.5, 0.5, 0.3021], ["Ru", "1d", 0.5, 0.5, 0.5]], "relaxed_in": "r²SCAN", "starting_structure": "a calculated one from the Alexandria database"}, "values": {"plasma_frequency_eV": 5.85, "rms_fermi_velocity_1e5_m_per_s": 6.69, "resistivity_times_mean_free_path_1e-16_ohm_m2": 10.3, "lowest_plasma_frequency_eV": 4.76, "highest_plasma_frequency_eV": 6.33, "resistivity_times_mean_free_path_along_best_axis_1e-16_ohm_m2": 8.85, "resistivity_times_mean_free_path_along_worst_axis_1e-16_ohm_m2": 15.1}, "ground_state": {"method": "r²SCAN", "program": "dft", "energy_above_hull_meV_per_atom": 18, "magnetic_order": "none"}, "notes_on_the_results": {"notes": ["The plasma frequency is 6.33 eV in the ab plane and 4.76 along c, with a root mean square of 5.85. On their own k-mesh, these sums have 0.48 states per eV and atom at the Fermi level.", "The resistivity times λ is 8.85 × 10⁻¹⁶ Ω m² in the ab plane and 15.1 along c, with a harmonic mean of 10.3."]}, "run_times": {"this_property": ["r²SCAN single point with band energies (10 atoms, 288 k-points, bands at 57 k-points): 15 s on 4 vCPUs (AMD EPYC).", "r²SCAN single point with band energies, 15 runs (10 atoms, 288 k-points): from 10 s (bands at 132 k-points) to 64 s (bands at 1,116 k-points) on 16 vCPUs, summing to 6.0 min.", "BoltzTraP2, band interpolation and Boltzmann transport, 5 runs (10 atoms, 11 bands): from 10 s (57 irreducible k-points) to 47 s (1,995 irreducible k-points) on 4 vCPUs (AMD EPYC), summing to 96 s.", "BoltzTraP2, band interpolation and Boltzmann transport (10 atoms, 11 bands, 5,580 irreducible k-points): 2.8 min on 32 vCPUs (AMD EPYC).", "Together these used 3.2 vCPU-hours."]}}